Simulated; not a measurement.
{"formula": "Sc2S3", "space_group": "Fddd", "property": "point defect", "of": {"defect": "F on S's site", "site": ["S", "16e", 0.3654, 0.125, 0.125]}, "method": {"name": "HSE06 supercell at one k-point, with the atoms held where r²SCAN left them after a search in PBEsol, and corrected for its size", "program": "VASP 6.6.1, with our DFT code for the band gap and the permittivities, and pydefect 0.10.1 for the correction", "known_error": "Twenty donors' levels were 0.13 eV from measured ones on average, but the eight deeper than 0.1 eV were 0.3 off and the worst 1.2."}, "notes": ["Charges from +1 to −1 were calculated, in a supercell of 60 atoms whose images lie 10.4 Å apart. There, at one mean-value k-point, away from Γ, VASP relaxed nine defect structures with PBEsol, and then, with r²SCAN, the best at each charge that the defect held. A relaxation stops, often at its first step in the second functional, once it is predicted to gain under 4 meV more in the first or 8 meV in the second, and that gain is counted. One that runs out of steps may have up to 50 meV left. The size correction (after Kumagai and Oba) uses a static permittivity of 19 to 20 by axis. Of two sites it is on the one that is lowest at a charge of +1, by 0.00 eV in PBEsol. Its other charges were started only there, and on another site its levels may differ.", "Only the nearest neighbours are listed, so longer bonds may be left out.", "A shallow level's depth isn't the hybrid's own, since the model takes its mass and permittivity from the study in r²SCAN.", "The remaining notes are on the crystal's structure and ground state.", "The gap in r²SCAN is typically 20 to 30% too narrow, by our tests."], "caution": "Some of these results are doubtful; see the notes after them.", "values": {"host_band_gap_eV": 1.99, "stable_charges": [1, 0], "further_charges_may_be_stable": true, "transition_levels": [{"charges": "+1/0", "above_valence_band_eV": 1.97, "below_conduction_band_eV": 0.02, "kind": "shallow donor"}]}, "structure": {"origin_choice": 2, "cell": {"a": 7.414, "b": 10.418, "c": 22.121}, "sites": [["Sc", "16g", 0.125, 0.125, 0.0414], ["Sc", "16g", 0.125, 0.125, 0.3775], ["S", "16e", 0.3654, 0.125, 0.125], ["S", "32h", 0.1166, 0.3702, 0.2056]], "relaxed_in": "r²SCAN", "starting_structure": "a calculated one from the Materials Project"}, "ground_state": {"method": "r²SCAN", "program": "our DFT code", "energy_above_hull_meV_per_atom": 0, "magnetic_order": "none"}, "notes_on_the_results": {"notes": ["VASP then ran HSE06 on two of the defect's structures and on the perfect cell, with the atoms held. Those are the states that were stable in r²SCAN or might become so, and the hybrid hasn't tested any other charge. The valence-band top is the perfect cell's highest level, moved by r²SCAN's step from its k-point to the true top, and the gap of 2.0 eV is HSE06's by our DFT code.", "As the Fermi level rises through the gap, the defect's charge goes from +1 to 0. (+1/0) is shallow: no deeper state of its electron was found, and a hydrogen-like model with a calculated band mass of 0.57 free-electron masses binds it by roughly 0.02 eV. No negative state was found to be stable in the gap.", "Counting from the valence-band top, the study from r²SCAN's energies, in the same gap, has (+1/0) shallow, about 0.02 eV from the conduction-band bottom by a hydrogen-like model.", "At a charge of +1, it has 3 Sc at 2.20 to 2.77 Å, where S had 4 Sc at 2.57 to 2.61 Å (of which 1 Sc is now 2.87 Å away), and lies 0.6 Å off the site.", "In HSE06 some of the charge is in a band at a charge of 0, so that state is left out.", "At a charge of −1 the extra electrons spread widely from each of the search's usual starting structures that settled in PBEsol, whose conduction band lies too low. So four distorted starting structures were relaxed again at a k-point where that band lies 0.24 eV higher. None gave a settled structure with those electrons localised in the gap. A DX centre isn't ruled out.", "These further numbers aren't settled. A state at a charge of 0 isn't counted, since some of the charge is in a band. If it is counted, then by HSE06's own states, at +1 and 0, (+1/0) lies 0.14 eV inside the conduction band. The energy of so spread an electron depends on the cell. At its one k-point, the perfect crystal's lowest empty level lies 0.34 eV above the conduction-band bottom, and the electron gains up to 0.10 eV by exchange with itself."]}, "run_times": {"this_property": ["Our DFT code, r²SCAN single point (20 atoms, 24 k-points): 10 s on 4 vCPUs (AMD EPYC).", "Our DFT code, HSE06 single point (20 atoms, 48 k-points): 1.7 min on 32 vCPUs (AMD EPYC).", "Our DFT code, r²SCAN single point with band energies (20 atoms, 63 k-points, bands at 4 k-points): 13 s on 4 vCPUs (AMD EPYC).", "Our DFT code, r²SCAN DFPT Γ-point phonons, permittivity and Born charges with their ground state (20 atoms, 48 k-points, further k-points of its own for the field's response): 70 s on 16 vCPUs (AMD EPYC).", "pydefect, finite-size charge corrections, 9 runs: 1 to 3 s each on 4 vCPUs (AMD EPYC), summing to 20 s.", "Its runs, timed or not, include those on the perfect crystal, and the semilocal search for the defect's structures."]}}